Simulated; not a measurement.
{"formula": "CaSnO3", "space_group": "Pnma", "property": "vacancy", "of": {"defect": "O vacancy", "site": ["O", "8d", 0.2012, 0.5542, 0.6978], "charge": 0}, "method": {"name": "r²SCAN supercell, relaxed in a fixed cell", "program": "dft", "known_error": "In 25 pure metals the vacancy's energy was 0.3 eV from the measured one on average and up to 1.1 eV off, and O's in twelve oxides 0.8 eV and up to 1.9; no alloy or metallic compound was checked, and of magnetic compounds only two oxides, whose O vacancies were 0.3 and 0.9 eV too high."}, "notes": ["It is in a supercell of 80 atoms that repeats every 11.0 Å.", "In the compound the chemical potential of O is at most its element's, and wherever it is lower, the vacancy costs less by as much.", "Only the neutral defect was calculated, though in a crystal with a gap a charged one may cost less.", "An element's sites are numbered in the order in which the structure lists them.", "The values leave out spin–orbit coupling.", "The remaining notes are on the crystal's structure and ground state.", "The gap in r²SCAN is typically 20 to 30% too narrow, by our tests."], "values": {"formation_energy_with_its_atom_put_in_its_element_eV": 4.81, "the_same_with_no_atom_moved_eV": 5.05, "element_as": "O₂ molecules", "change_of_net_moment_muB": 0.0}, "structure": {"cell": {"a": 5.684, "b": 7.894, "c": 5.513}, "sites": [["Ca", "4c", 0.0533, 0.25, 0.4859], ["Sn", "4a", 0, 0, 0], ["O", "4c", 0.4615, 0.25, 0.6034], ["O", "8d", 0.2012, 0.5542, 0.6978]], "relaxed_in": "r²SCAN", "starting_structure": "a measured one from the Crystallography Open Database"}, "ground_state": {"method": "r²SCAN", "program": "dft", "energy_above_hull_meV_per_atom": 0, "magnetic_order": "none"}, "notes_on_the_results": {"notes": ["Of the sites that DFT relaxed, the cheapest is O2.", "Relaxing moves the nearest atoms: 2 Sn by 0.15 Å inwards on average; 1 Ca by 0.10 Å outwards.", "The crystal's gap in r²SCAN is 3.25 eV, and the vacancy leaves 2.0 electrons in it, about 1.7 eV above the valence band.", "A learned potential (PET-OMat) gave DFT its first guesses, and found no other low minimum by pushing the atoms around this vacancy. Also relaxed: O1, 0.04 eV higher (its largest move is Sn's 0.14 Å and its highest filled level lies about 1.7 eV above the valence band)."]}, "run_times": {"this_property": ["The learned potential PET-OMat, relaxations of a supercell with a vacancy (79 atoms, 2 defect positions): 63 s on 16 vCPUs (AMD EPYC).", "r²SCAN relaxation in a fixed cell, 3 runs (8 k-points): from 89 s (80 atoms, 4 steps) to 2.8 min (79 atoms, 5 steps) on 16 vCPUs (AMD EPYC), summing to 6.4 min.", "r²SCAN single point, 8 runs (79 atoms): from 17 s (8 k-points) to 1.7 min (8 k-points, spin-polarised) on 16 vCPUs, summing to 7.5 min.", "r²SCAN single point, 2 runs (20 atoms): 4 s (32 k-points) and 6 s (64 k-points) on 4 vCPUs (AMD EPYC).", "Together these used 4.0 vCPU-hours.", "Its runs, timed or not, include those on the perfect crystal, but not any shared ones behind its element's energy."]}}